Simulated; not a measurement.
{"what": "The passage of one B atom through monolayer h-BN with a six-atom hole (one ring) whose 6 rim atoms each carry one H.", "series": ["Non-metal atoms through monolayer h-BN with a six-atom hole (one ring) whose 6 rim atoms each carry one H (the atom changes)", "B atoms through openings in monolayer h-BN (the opening changes)", "B atoms through sheets with a six-atom hole (one ring) whose 6 rim atoms each carry one H (the sheet changes)"], "method": "Plane-wave PAW DFT in VASP 6.6.1, with Gaussian smearing of 0.01 eV, and a correction of the energy for the cell's dipole. Structures, and every value that names no other method, are from r²SCAN+rVV10 on Γ alone, at its own lattice constant. Structures, paths and vibrations are on quicker settings (450 eV, coarser grids and softer datasets), and the values under energies are single points at 500 eV. At each minimum and top the next lower total moment was tried too. So was the next higher, if the free guest and the empty sheet have that much, if moments were opposed, or if the gap for turning a spin was under 1.2 eV. Where a low-lying state had two or more unpaired electrons on separate atoms, one start with those opposed was tried as well. The values of HSE06+D3(BJ), rev-vdW-DF2, RPBE+D3(0) are single points at those structures, from r²SCAN+rVV10's lowest spin state and any of another total within 0.4 eV, and not their own minima or saddles. D3 is added by the library dftd3, with no three-body term. The periodic cell is neutral, with one guest, and the sheet free-standing, with no substrate or field. Spin is collinear, with no spin–orbit coupling. Energies are static, with no zero-point or thermal terms, except where they say so.", "search": "The learned potential PET-MAD-S 1.6 proposed the structures: it dropped the atom on up to ten spots of each face (or of one, where they're alike) and put it at 16 random places in the sheet, all within 3.5 Å of the defect's middle, and relaxed 1 way through, of which 1 had its minima relaxed in DFT. The minima and tops given here were then relaxed in r²SCAN+rVV10, with every atom free and the cell fixed, by our own optimiser. A hop's images were roughly relaxed across it, each with a spring to its proposed place, and its saddle was then converged with no spring. A saddle's order was tested only in the guest's own vibrations. The atom was also dropped into the widest channel in r²SCAN+rVV10 itself, and straight over the potential's best landing if that lay within the sheet and no other drop had reached it. The potential disfavours an unbonded atom, so DFT also tried it in the widest straight channel, which promised no lower way. The path is the lowest over all those hops, which may be joined through copies by symmetry. Hops that looked far lower than the highest weren't climbed. No path was tried on which the atom stays behind in place of one of the sheet's, or carries one away, so a lower route may exist.", "lab_check": "This kind missed its only measured barrier: r²SCAN+rVV10 gives 4.2 eV for H through flat graphene, four times the 1.0 eV that one lab infers for it (Sun et al., arXiv:1912.09220), perhaps of another process. H's binding to graphene is within 3% of a value inferred from its lifetime on graphite, and Si's bond in graphene's vacancy within 4% of its imaged length. Six of seven observed sites or moments are right. The exception is H on h-BN, which is seen on B in a thin film, and here rests unbonded. Nothing is checked for the chalcogenides, or for a barrier at a defect.", "known_errors": "The search can miss a lower path or minimum. Two random cases that were searched again, harder and from another seed, gave the same within 1 meV, which is too few to say how often. The cell's size is still untested for atoms. The other functionals are at the main one's lattice constant, so part of their spread is strain. In graphene and h-BN, RPBE gains about 0.8 eV for each Å by which the sheet's bonds lengthen in all, which can be most of a low barrier, and rev-vdW-DF2 a third of that. ", "definitions": "A minimum counts if the guest has pulled none of the sheet's atoms from its place and lies within 4.3 Å of the defect's axis, or else only where no other was found. A landing is the lowest such one that an atom dropped from that side relaxed into, which can lie within the sheet, or any lower one on the paths at over 0.5 Å from the middle on that side, if the way from there has the same top. A barrier is the path's top over that landing, so it leaves out the energy to get away again afterwards. The binding energy is the free atom's and the empty sheet's, less that of the deepest minimum that counts, which needn't lie on the path. A height is over the sheet's middle plane, as that lies about the atom. ", "empty_sheet": {"cell": "B33N33H6", "lattice_constant_A": 2.498, "faces_are_alike": true, "widest_straight_channel_radius_to_the_nuclei_A": 1.72, "buckling_A": 0.01, "cell_moment_muB": 0, "gap_between_the_cells_levels_at_Γ_eV": {"r²SCAN+rVV10": 4.93, "HSE06+D3(BJ)": 5.62}, "about": "It was relaxed from the lowest form that an earlier search, in our DFT code, had found from starts near the plain cut. One whose atoms have hopped to other sites could be lower.", "largest_move_as_the_opening_relaxed_A": 0.17}, "free_atom_moment_muB": {"r²SCAN+rVV10": 1.0, "HSE06+D3(BJ)": 1.0, "rev-vdW-DF2": 1.0, "RPBE+D3(0)": 1.0}, "outcome": "There is no barrier to give, as no path gave a reliable top. The guest is one of the sheet's own elements, so it can fill an empty site, or change places with one of the sheet's atoms. Only its own passage was searched, and such an exchange may be far easier, so no rate is given.", "energies": {"binding_energy_eV": {"r²SCAN+rVV10": 1.17, "HSE06+D3(BJ)": 1.1, "rev-vdW-DF2": 1.17, "RPBE+D3(0)": 1.13}, "deepest_minimum_over_an_adatom_on_the_perfect_sheet_eV": {"r²SCAN+rVV10": -0.53, "HSE06+D3(BJ)": -0.51, "rev-vdW-DF2": -0.51, "RPBE+D3(0)": -0.57}}, "agreement": {"binding_energy": "The 4 functionals span 0.070 eV (6% of r²SCAN+rVV10's value), and agree on the sign."}, "landing_from_above": {"height_A": 1.6, "nearest_neighbours_A": {"N": [1.55], "B": [1.69]}, "moment_in_the_guest's_paw_sphere_muB": 0.34, "guest_bader_charge_e": 0.35, "largest_move_of_a_sheet_atom_A": 0.85, "cell_moment_muB": {"r²SCAN+rVV10": 1.0, "HSE06+D3(BJ)": 1.0, "rev-vdW-DF2": 1.0, "RPBE+D3(0)": 1.0}, "gap_between_the_cells_levels_at_Γ_eV": {"r²SCAN+rVV10": 2.13, "HSE06+D3(BJ)": 2.78}}, "held_in_the_widest_channel": {"about": "In r²SCAN+rVV10 on the quicker settings, with the atom held at the height at which that is narrowest, and all else roughly relaxed on a spring. It needn't be a minimum or a saddle.", "over_the_free_atom_eV": 0.08}, "lower_minimum_with_an_atom_of_the_sheet_out_of_its_place": {"under_the_deepest_that_counts_on_the_quicker_settings_eV": 3.17, "height_A": -0.27, "from_the_axis_A": 1.58, "nearest_neighbours_A": {"H": [1.19, 1.32], "N": [1.48]}, "sheet_bonds_opened": ["H–N from 1.01 to 2.34 Å", "B–H from 1.20 to 2.72 Å"]}, "structures": {"about": "Cartesian positions in Å, from r²SCAN+rVV10, of the guest and then of 24 of the sheet's atoms about its way.", "cell": [[14.99, 0.0, 0.0], [-7.495, 12.982, 0.0], [0.0, 0.0, 14.0]], "empty": ["B -1.25 3.61 0.00", "N 0.00 2.95 0.00", "N -1.25 5.06 0.00", "B 2.50 -2.89 0.00", "N 2.55 -1.47 0.00", "B 2.53 1.46 0.01", "N 3.75 0.73 0.00", "B 1.25 3.61 0.00", "N 2.51 2.88 0.00", "N 1.25 5.06 0.00", "B 3.75 -0.72 0.00", "B 5.00 1.45 0.00", "B 3.75 3.61 0.00", "N 5.00 2.89 0.00", "N 3.75 5.05 0.00", "B -2.53 1.46 0.00", "N -2.51 2.88 0.00", "B 0.00 -2.92 0.00", "H 0.00 -1.72 0.00", "H -1.68 -0.97 -0.01", "H -1.49 0.86 0.00", "H 0.00 1.94 0.00", "H 1.49 0.86 0.01", "H 1.68 -0.97 0.01"], "landing_from_above": ["B 2.50 2.51 2.07", "B -1.25 3.62 0.06", "N 0.00 2.96 0.25", "N -1.25 5.05 -0.04", "B 2.51 -2.89 -0.02", "N 2.56 -1.48 0.14", "B 2.53 1.34 0.85", "N 3.77 0.69 0.39", "B 1.22 3.66 0.28", "N 2.49 2.96 0.59", "N 1.25 5.07 0.06", "B 3.76 -0.73 0.17", "B 4.99 1.42 0.26", "B 3.78 3.64 0.29", "N 4.99 2.89 0.28", "N 3.75 5.06 0.09", "B -2.52 1.46 -0.06", "N -2.50 2.88 -0.01", "B 0.00 -2.92 -0.16", "H 0.01 -1.72 -0.19", "H -1.68 -0.97 -0.23", "H -1.48 0.86 -0.06", "H 0.03 1.96 0.37", "H 1.47 0.82 0.64", "H 1.69 -0.98 0.24"]}, "run_times": ["r²SCAN+rVV10 relaxations of the perfect sheet's unit in VASP, at eight lattice constants (2 atoms): 412 s on 8 vCPUs (AMD EPYC).", "r²SCAN+rVV10 relaxation in VASP, with any trials of other spin states, 14 runs (72 to 73 atoms): 176 to 9,216 s each on 16 vCPUs (AMD EPYC, Intel Xeon).", "a search for resting places and paths, by the learned potential PET-MAD-S 1.6 (73 atoms): 1,260 s on 8 vCPUs (AMD EPYC).", "r²SCAN+rVV10 relaxation of one image across its path, in VASP, 118 runs (73 atoms): 430 to 6,001 s each on 16 vCPUs (AMD EPYC, Intel Xeon).", "r²SCAN+rVV10 search for a saddle in VASP, with the guest's vibrations and any trials of other spin states there, 6 runs (73 atoms): 2,831 to 6,985 s each on 16 vCPUs (AMD EPYC, Intel Xeon).", "r²SCAN+rVV10 search for a saddle in VASP, which didn't settle, 4 runs (73 atoms): 2,662 to 13,248 s each on 16 vCPUs (AMD EPYC, Intel Xeon).", "single points in VASP, with any trials of other spin states, by r²SCAN+rVV10, rev-vdW-DF2, RPBE+D3(0), 3 runs (72 to 73 atoms): 350 to 1,011 s each on 16 vCPUs (AMD EPYC, Intel Xeon).", "single points in VASP, with any trials of other spin states, by r²SCAN+rVV10, HSE06+D3(BJ), 3 runs (72 to 73 atoms): 269 to 577 s each on 32 vCPUs (AMD EPYC, Intel Xeon).", "single points in VASP, with any trials of other spin states, by r²SCAN+rVV10 (72 atoms): 228 s on 16 vCPUs (AMD EPYC).", "the guest's vibrations by finite differences, in r²SCAN+rVV10, in VASP (73 atoms): 1,664 s on 16 vCPUs (AMD EPYC).", "single points in VASP, with any trials of other spin states, by r²SCAN+rVV10, rev-vdW-DF2, RPBE+D3(0) (1 atoms): 561 s on 8 vCPUs (AMD EPYC).", "single points in VASP, with any trials of other spin states, by r²SCAN+rVV10, HSE06+D3(BJ) (1 atoms): 207 s on 8 vCPUs (AMD EPYC).", "single points in VASP, with any trials of other spin states, by r²SCAN+rVV10 (1 atoms): 112 s on 8 vCPUs (AMD EPYC)."]}